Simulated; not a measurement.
{"formula": "Ti6Co7Al16", "space_group": "Fm-3m", "property": "surface energy and work function", "of": {"face": "(1 0 0)", "terminations": ["4 Al, with Ti at 0.33 Å beneath it as cut", "4 Al, with Ti4Co3 at 1.39 Å beneath it as cut"]}, "method": {"name": "r²SCAN on a slab", "program": "dft", "known_error": "In our r²SCAN tests on four faces of Fe and Ni, work functions were 0.25 to 1.0 eV too low, and Fe's mean surface energy matched measurement; other magnets' are untested."}, "notes": ["The surface stress is rough: in our test on one face of a metal, it went from 0.8 to 1.9 N/m with the mesh and the thickness.", "The moments are sizes, for each element's outermost atoms, however deep those lie. Each is within a sphere whose radius is about 0.4 of its atom's shortest bond, so a change in that bond at the face changes the value by that alone.", "The cut breaks 17.6 Al–Al (2.66 Å), 17.6 Co–Al (2.39 to 2.58 Å), 17.6 Ti–Al (2.70 to 2.97 Å), 5.9 Ti–Co (3.00 Å) and 5.9 Ti–Ti (3.15 Å) bonds per nm², for the two new faces together.", "The slab's two sides differ, so its energy and stress are their means, and any pair of numbers is in the order of the terminations.", "The slab is bare and stoichiometric. A learned potential (PET-OMat) chose its cut and starting positions, from which r²SCAN relaxed it, with its middle held. A reconstruction may have been missed, and no other thickness was tried.", "The remaining notes are on the crystal's structure and ground state.", "r²SCAN puts the magnetic metals Cr, Fe and Co too low in energy beside many of their compounds, so one that has been made can seem unstable, most of all where that element is among its competing phases."], "caution": "Some of these results are doubtful; see the notes after them.", "values": {"mean_surface_energy_J_per_m2": 2.19, "work_function_eV": [4.25, 3.96], "mean_tensile_surface_stress_averaged_over_directions_N_per_m": 1.2, "outer_atoms_move_out_from_slab_middle_A": [{"Al": 0.01}, {"Al": -0.17}], "moment_within_spheres_of_topmost_atoms_μB": [{"Ti": 0.08, "Co": 0.8}, {"Ti": 0.31, "Co": {"least": 0.3, "greatest": 0.98}}], "their_moment_within_spheres_in_the_crystal_μB": [{"Ti": 0.31, "Co": 0.25}, {"Ti": 0.31, "Co": 0.27}]}, "structure": {"cell": {"a": 11.686}, "sites": [["Ti", "24e", 0.3094, 0, 0], ["Co", "4a", 0, 0, 0], ["Co", "24d", 0, 0.25, 0.25], ["Al", "32f", 0.1186, 0.1186, 0.1186], ["Al", "32f", 0.338, 0.338, 0.338]], "relaxed_in": "r²SCAN", "starting_structure": "a calculated one from the Materials Project", "slab": {"atoms": 58, "thickness_A": 11.7, "surface_cell": {"a": 8.26, "b": 8.26, "gamma": 90.0}}}, "ground_state": {"method": "r²SCAN", "program": "dft", "energy_above_hull_meV_per_atom": 23, "magnetic_order": "ferrimagnetic"}, "notes_on_the_results": {"notes": ["The slab was started in the crystal's magnetic order, and no other was tried, but the spins of some Ti atoms near a face turned over.", "The final run, on a finer mesh than the relaxation's, leaves forces of up to 0.12 eV/Å, so the moves are rough.", "Another cut of this face gives 2.19 J/m².", "The remaining notes are on the crystal's structure and ground state.", "DFT often gives a metal weak moments that the real one lacks, so this one's may not be real."]}, "run_times": {"this_property": ["The learned potential PET-OMat, first guess at the structure, which DFT may not use (29 atoms): 8 s on 4 vCPUs (AMD EPYC).", "The learned potential PET-OMat, screening and relaxations of candidate slabs, 4 runs: from 58 s (at most 96 atoms, 1 face) to 2.8 min (at most 169 atoms, 3 faces) on 16 vCPUs, summing to 6.5 min.", "r²SCAN relaxation in a fixed cell, 4 runs (spin-polarised, cell with vacuum): from 89 s (58 atoms, 25 k-points, 5 steps) to 6.6 min (87 atoms, 20 k-points, 7 steps) on 16 vCPUs (AMD EPYC), summing to 14 min.", "r²SCAN single point, 7 runs (spin-polarised): from 87 s (58 atoms, 49 k-points, cell with vacuum) to 4.2 min (87 atoms, 35 k-points, cell with vacuum) on 16 vCPUs (AMD EPYC), summing to 17 min.", "Together these used 10 vCPU-hours.", "These runs were for 4 cuts of its faces together."]}}